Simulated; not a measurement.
{"material": "ZrS₂ on SnSe₂", "family": "stacked monolayers of unlike semiconductors", "design": {"first": "SnSe2", "second": "ZrS2"}, "what": "The band offsets of one monolayer on another. The barrier for an electron is the second sheet's conduction edge less the first's, and for a hole the first's valence edge less the second's. Where a sheet's two faces are of different elements, the one named last faces the other sheet. A polar sheet's free structure may be given either way up. No sheet's stability was tested. Structures are Cartesian, in Å.", "method": "Each free sheet is relaxed in r²SCAN+rVV10 within its structure type, after a rough relaxation in PBEsol. Its band edges against the vacuum are HSE06's, with r²SCAN's shift by spin–orbit coupling. A slightly strained common cell, relaxed in r²SCAN+rVV10, adds the dipole that joining makes. It stands for a twisted or incommensurate stack, on which the spacing and binding depend. The sheets' mixing of states and screening of each other are left out, as are excitons, and an alloy is one ordered cell. All is in VASP, without spin polarisation.", "check_against_measurements": {"summary": "No barrier for electrons was scored against a measurement in this family. Five between dichalcogenides of Mo, W or Pt were missed by 0.07 eV on average (Baranowski 2017, Li 2021, Catanzaro 2023, Zhao 2024, Zhang 2025). The one that was found for another sheet, from MoS₂ into BN, is converted from two measurements for holes that disagree (Xing 2020, Huberich 2026), and the calculation is 1.3 eV under their mean. The barrier for holes failed its check, mostly through doubtful measurements that it missed by up to 2.8 eV, as from WSe₂ into SnS₂ (Zribi 2019). It was 0.4 to 0.5 eV too small into BN from three dichalcogenides (Ulstrup 2019, Sushko 2020, Magorrian 2022), and 0.4 too large from MoSe₂ into PbI₂ (Xiao 2020). From WS₂ into GaS it is 0.97 eV, against 0.58 for stoichiometric GaS and 0.92 for a sulphur-poor film (Lu 2021). The least change below is a guess from those misses. No binding energy was checked.", "properties": {"barrier for electrons": {"bar": "unchecked", "least_change_taken_as_resolved": "0.6 eV"}}, "failed": {"barrier for holes": "an error in a change of 1.12 eV, against a bar of 0.35 and 1.07 for predicting no change, mostly through three doubtful measurements among nine"}}, "caution": "Some of these results are doubtful; see the notes after them.", "first": {"name": "SnSe2", "formula": "SnSe2", "structure_type": "octahedra, like CdI₂", "edges_against_the_facing_vacuum_eV": {"r2SCAN": {"valence": -6.34, "conduction": -5.214}, "HSE06": {"valence": -6.574, "conduction": -5.08}, "HSE06_with_spin_orbit_shift": {"valence": -6.52, "conduction": -5.068}}, "edges_in_this_cell's_zone": ["Γ", "M"], "gap_eV": 1.452, "least_direct_gap_eV": 1.83, "vacuum_rise_from_far_to_facing_side_eV": -0.0, "before_relaxing": {"symbols": ["Se", "Sn", "Se"], "cell": [[3.7037, 0.0, 0.0], [-1.85185, 3.207498, 0.0], [0.0, 0.0, 16.922763]], "positions": [[-0.0, 2.138332, 7.0], [0.0, 0.0, 8.461381], [1.85185, 1.069166, 9.922763]]}, "relaxed": {"symbols": ["Se", "Sn", "Se"], "cell": [[3.819432, 0.0, 0.0], [-1.909716, 3.307725, 0.0], [0.0, 0.0, 17.158352]], "positions": [[-0.0, 2.20515, 7.0], [-0.0, 0.0, 8.579176], [1.909716, 1.102575, 10.158352]]}}, "second": {"name": "ZrS2", "formula": "ZrS2", "structure_type": "octahedra, like CdI₂", "edges_against_the_facing_vacuum_eV": {"r2SCAN": {"valence": -6.782, "conduction": -5.244}, "HSE06": {"valence": -7.099, "conduction": -5.074}, "HSE06_with_spin_orbit_shift": {"valence": -7.056, "conduction": -5.076}}, "edges_in_this_cell's_zone": ["Γ", "M"], "gap_eV": 1.981, "least_direct_gap_eV": 2.562, "vacuum_rise_from_far_to_facing_side_eV": -0.0, "before_relaxing": {"symbols": ["S", "Zr", "S"], "cell": [[3.6751, 0.0, 0.0], [-1.83755, 3.18273, 0.0], [0.0, 0.0, 16.900193]], "positions": [[-0.0, 2.12182, 7.0], [0.0, 0.0, 8.450097], [1.83755, 1.06091, 9.900193]]}, "relaxed": {"symbols": ["S", "Zr", "S"], "cell": [[3.678316, 0.0, 0.0], [-1.839158, 3.185515, 0.0], [0.0, 0.0, 16.88292]], "positions": [[-0.0, 2.123677, 7.0], [-0.0, 0.0, 8.44146], [1.839158, 1.061838, 9.88292]]}}, "alignment": "type I, with both carriers lowest in SnSe₂", "barriers_from_first_into_second_eV": {"electron": 0.073, "hole": 0.456}, "stack": {"principal_strains": [[0.0012, 0.0012], [-0.0012, -0.0012]], "spacing_A": 3.397, "rigid_binding_meV_per_A2": 13.2, "rise_of_second_sheet_by_the_dipole_eV": 0.081, "before_relaxing": {"symbols": ["Se", "Sn", "Se", "Se", "Sn", "Se", "Se", "Sn", "Se", "Se", "Sn", "Se", "Se", "Sn", "Se", "Se", "Sn", "Se", "Se", "Sn", "Se", "Se", "Sn", "Se", "Se", "Sn", "Se", "Se", "Sn", "Se", "Se", "Sn", "Se", "Se", "Sn", "Se", "S", "Zr", "S", "S", "Zr", "S", "S", "Zr", "S", "S", "Zr", "S", "S", "Zr", "S", "S", "Zr", "S", "S", "Zr", "S", "S", "Zr", "S", "S", "Zr", "S", "S", "Zr", "S", "S", "Zr", "S", "S", "Zr", "S", "S", "Zr", "S"], "cell": [[13.246638, 0.0, 0.0], [6.623319, 11.471925, 0.0], [0.0, 0.0, 23.380272]], "positions": [[5.519432, 5.735963, 7.0], [3.311659, 5.735963, 8.579176], [4.415546, 3.823975, 10.158352], [8.831092, 7.64795, 7.0], [6.623319, 7.64795, 8.579176], [7.727205, 5.735963, 10.158352], [12.142751, 9.559938, 7.0], [9.934978, 9.559938, 8.579176], [11.038865, 7.64795, 10.158352], [2.207773, 0.0, 7.0], [0.0, 0.0, 8.579176], [7.727205, 9.559938, 10.158352], [5.519432, 1.911988, 7.0], [3.311659, 1.911988, 8.579176], [4.415546, 0.0, 10.158352], [8.831092, 3.823975, 7.0], [6.623319, 3.823975, 8.579176], [7.727205, 1.911988, 10.158352], [12.142751, 5.735963, 7.0], [9.934978, 5.735963, 8.579176], [11.038865, 3.823975, 10.158352], [15.454411, 7.64795, 7.0], [13.246638, 7.64795, 8.579176], [14.350524, 5.735963, 10.158352], [5.519432, 9.559938, 7.0], [16.558297, 9.559938, 8.579176], [4.415546, 7.64795, 10.158352], [8.831092, 0.0, 7.0], [6.623319, 0.0, 8.579176], [14.350524, 9.559938, 10.158352], [12.142751, 1.911988, 7.0], [9.934978, 1.911988, 8.579176], [11.038865, 0.0, 10.158352], [2.207773, 3.823975, 7.0], [13.246638, 3.823975, 8.579176], [1.103886, 1.911988, 10.158352], [15.085096, 9.288709, 16.380272], [16.613554, 10.759469, 14.938812], [14.57561, 11.347773, 13.497352], [14.066123, 5.758886, 16.380272], [15.594582, 7.229646, 14.938812], [13.556638, 7.81795, 13.497352], [13.047151, 2.229063, 16.380272], [14.57561, 3.699823, 14.938812], [12.537666, 4.288127, 13.497352], [11.518693, 8.406254, 16.380272], [13.047151, 9.877013, 14.938812], [11.009207, 10.465318, 13.497352], [10.499721, 4.876431, 16.380272], [12.028179, 6.34719, 14.938812], [9.990235, 6.935494, 13.497352], [9.480749, 1.346607, 16.380272], [11.009207, 2.817367, 14.938812], [8.971263, 3.405671, 13.497352], [7.952291, 7.523798, 16.380272], [9.480749, 8.994558, 14.938812], [7.442805, 9.582862, 13.497352], [6.933319, 3.993975, 16.380272], [8.461777, 5.464735, 14.938812], [6.423833, 6.053039, 13.497352], [5.914346, 0.464152, 16.380272], [7.442805, 1.934912, 14.938812], [5.404861, 2.523216, 13.497352], [4.385888, 6.641342, 16.380272], [5.914347, 8.112102, 14.938812], [17.12304, 8.700406, 13.497352], [3.366916, 3.111519, 16.380272], [4.895375, 4.582279, 14.938812], [16.104068, 5.170583, 13.497352], [8.971263, 11.053621, 16.380272], [3.876402, 1.052456, 14.938812], [1.838458, 1.64076, 13.497352], [18.651498, 10.171165, 16.380272], [0.31, 0.17, 14.938812], [11.518694, 0.758304, 13.497352]]}, "relaxed": {"symbols": ["Se", "Sn", "Se", "Se", "Sn", "Se", "Se", "Sn", "Se", "Se", "Sn", "Se", "Se", "Sn", "Se", "Se", "Sn", "Se", "Se", "Sn", "Se", "Se", "Sn", "Se", "Se", "Sn", "Se", "Se", "Sn", "Se", "Se", "Sn", "Se", "Se", "Sn", "Se", "S", "Zr", "S", "S", "Zr", "S", "S", "Zr", "S", "S", "Zr", "S", "S", "Zr", "S", "S", "Zr", "S", "S", "Zr", "S", "S", "Zr", "S", "S", "Zr", "S", "S", "Zr", "S", "S", "Zr", "S", "S", "Zr", "S", "S", "Zr", "S"], "cell": [[13.246638, 0.0, 0.0], [6.623319, 11.471925, 0.0], [0.0, 0.0, 23.44472]], "positions": [[5.520223, 5.735309, 7.000337], [16.558563, 5.735404, 8.579355], [4.414501, 3.825639, 10.161104], [8.8311, 7.647746, 7.000257], [6.622616, 7.646868, 8.577013], [7.73119, 5.73553, 10.15964], [12.142839, 9.56079, 7.000844], [9.935552, 9.559497, 8.576945], [11.042375, 7.650845, 10.159708], [2.20798, 0.000399, 7.000115], [-0.000246, 0.000674, 8.576238], [7.729875, 9.559822, 10.151736], [5.51989, 1.912564, 7.000005], [3.313041, 1.911956, 8.577432], [4.414997, 0.004932, 10.157253], [8.830616, 3.823631, 7.0], [6.623452, 3.823358, 8.578194], [7.726415, 1.911928, 10.161794], [12.142221, 5.735803, 7.001209], [9.934018, 5.735407, 8.578499], [11.037352, 3.822942, 10.160983], [15.454705, 7.648113, 7.001374], [13.246714, 7.648052, 8.580378], [14.349121, 5.736296, 10.162558], [18.766189, 9.559672, 7.000274], [16.557873, 9.56067, 8.578345], [4.417679, 7.644327, 10.158928], [8.830934, 0.000663, 7.000303], [6.624236, 0.000665, 8.578452], [14.35096, 9.558959, 10.161841], [12.141817, 1.911974, 7.000268], [9.934277, 1.913167, 8.577866], [11.036282, -0.004648, 10.156299], [2.207954, 3.823689, 7.000943], [13.246387, 3.824493, 8.579286], [14.345744, 1.913505, 10.155435], [15.085074, 9.28837, 16.443404], [16.613945, 10.759508, 14.99998], [14.57566, 11.348325, 13.552789], [14.065685, 5.759316, 16.444422], [15.594039, 7.229978, 14.998861], [13.555588, 7.816935, 13.551306], [13.047936, 2.228722, 16.443931], [14.575222, 3.699567, 15.000607], [12.539881, 4.288395, 13.553175], [11.519633, 8.405087, 16.444146], [13.047671, 9.877027, 14.999519], [11.009874, 10.460723, 13.559214], [10.499596, 4.875271, 16.443468], [12.027769, 6.347188, 14.999424], [9.988043, 6.93439, 13.555368], [9.481059, 1.348532, 16.443873], [11.009719, 2.816925, 15.000955], [8.970827, 3.406054, 13.551781], [7.951653, 7.522226, 16.443591], [9.48169, 8.994933, 15.001066], [7.44072, 9.582649, 13.565816], [6.932817, 3.993442, 16.443129], [8.461661, 5.46467, 14.999882], [6.421887, 6.054089, 13.554777], [5.913716, 0.463392, 16.44472], [7.442097, 1.934904, 15.001238], [5.40567, 2.521208, 13.55288], [4.384099, 6.641895, 16.4437], [5.914831, 8.112527, 15.000773], [17.121164, 8.703503, 13.557388], [3.368513, 3.112359, 16.443619], [4.893937, 4.583089, 14.999853], [16.105141, 5.17045, 13.551422], [8.972241, 11.054295, 16.44423], [3.876196, 1.053238, 15.001068], [1.841274, 1.639167, 13.561105], [18.65077, 10.172054, 16.443501], [0.310759, 0.169895, 15.001133], [11.520931, 0.760519, 13.560586]]}}, "notes_on_the_results": {"warnings": ["One barrier is too near zero for this method to settle the type of alignment."]}, "run_times": ["r²SCAN+rVV10 relaxation of a free sheet in VASP, on 8×8 k-points (3 atoms): 211 s on 16 vCPUs (AMD EPYC).", "r²SCAN and HSE06 bands of a free sheet in VASP, on 12×12 k-points, 2 runs (3 atoms): 104 to 139 s each on 16 vCPUs (Intel Xeon).", "r²SCAN bands of a free sheet with spin–orbit coupling in VASP, on 24×24 k-points, 2 runs (3 atoms): 201 to 206 s each on 16 vCPUs (AMD EPYC).", "r²SCAN+rVV10 relaxation of a free sheet in VASP, on 9×9 k-points (3 atoms): 298 s on 16 vCPUs (Intel Xeon).", "r²SCAN+rVV10 search for the stack's spacing in VASP, on 2×2 k-points (75 atoms): 2,601 s on 60 vCPUs (AMD EPYC).", "r²SCAN+rVV10 relaxation of the stack in VASP, on 2×2 k-points (75 atoms): 1,238 s on 60 vCPUs (AMD EPYC).", "r²SCAN+rVV10 energy and dipole of the stack in VASP, on 2×2 k-points (75 atoms): 2,240 s on 60 vCPUs (AMD EPYC).", "r²SCAN+rVV10 energy and dipole of the stack's lower sheet in VASP, on 2×2 k-points (36 atoms): 389 s on 60 vCPUs (AMD EPYC).", "r²SCAN+rVV10 energy and dipole of the stack's upper sheet in VASP, on 2×2 k-points (39 atoms): 2,102 s on 60 vCPUs (AMD EPYC)."]}